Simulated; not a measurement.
{"formula": "CuZnP2O7", "space_group": "P-1", "property": "relaxed structure and formation energy", "method": {"name": "r²SCAN", "program": "dft", "known_error": "On oxides and halides in our tests, it missed measured formation enthalpies by 0.07 eV per atom and volumes by 1% on average. Its competing phases and elements may have used any of our builds. Put on one zero, their energies agreed within 0.13 meV per atom in nine of ten, but about one magnetic run in fifty ended in another state."}, "notes": ["The hull is built from a list of measured and predicted phases of these elements, in the same method. Most of those were relaxed by a learned potential and then loosely by DFT, which in a few left the potential's cell as it was.", "In our tests the cohesive energies of 22 transition metals missed by 0.4 eV per atom on average, and a compound carries its elements' errors in proportion.", "A label such as P1 counts that element's sites, in the structure's order.", "The formation energy is relative to fcc Cu, hcp Zn, black P (measured enthalpies usually start from red P or else from white P, which lies higher) and O₂ molecules.", "The relaxed crystal is itself among the listed phases, one from the Materials Project.", "Its gap is called direct or indirect in the zone of the magnetic cell, which is twice as large as the crystal's primitive cell and folds its bands.", "r²SCAN can choose the wrong magnetic order, or give one to a crystal that really has none."], "caution": "Some of these results are doubtful; see the notes after them.", "structure": {"cell": {"a": 5.367, "b": 6.313, "c": 7.467, "alpha": 98.64, "beta": 88.46, "gamma": 108.08}, "sites": [["Cu", "2i", 0.2231, 0.1591, 0.3219], ["Zn", "2i", 0.1741, 0.6576, 0.8542], ["P", "2i", 0.273, 0.1973, 0.8805], ["P", "2i", 0.3198, 0.6896, 0.4092], ["O", "2i", 0.1028, 0.9516, 0.8219], ["O", "2i", 0.1039, 0.3505, 0.9265], ["O", "2i", 0.145, 0.4516, 0.333], ["O", "2i", 0.1959, 0.8687, 0.3915], ["O", "2i", 0.414, 0.6969, 0.6032], ["O", "2i", 0.4154, 0.2727, 0.7006], ["O", "2i", 0.4662, 0.2153, 0.0284]], "relaxed_in": "r²SCAN", "before_relaxation": {"source": "a calculated one from the Materials Project", "space_group": "P-1", "cell": {"a": 5.605, "b": 6.346, "c": 7.499, "alpha": 96.2, "beta": 90.25, "gamma": 109.5}, "sites": [["Cu", "2i", 0.228, 0.1405, 0.3185], ["Zn", "2i", 0.1738, 0.6764, 0.8562], ["P", "2i", 0.2802, 0.216, 0.8884], ["P", "2i", 0.328, 0.6713, 0.3914], ["O", "2i", 0.1098, 0.971, 0.817], ["O", "2i", 0.1257, 0.3696, 0.9431], ["O", "2i", 0.1435, 0.4257, 0.3453], ["O", "2i", 0.2158, 0.836, 0.3258], ["O", "2i", 0.4201, 0.7206, 0.5906], ["O", "2i", 0.4214, 0.3203, 0.7163], ["O", "2i", 0.462, 0.2096, 0.0366]]}}, "values": {"formation_energy_eV_per_atom": -2.001, "energy_above_hull_meV_per_atom": 0, "cohesive_energy_eV_per_atom": 4.91, "band_gap_eV": 1.72, "gap_is_direct": false, "least_direct_gap_eV": 1.76, "density_g_per_cm3": 4.23, "volume_Å3_per_atom": 10.81, "magnetic_order": "antiferromagnetic", "kind_of_order_is_decided_in_this_method": true, "net_moment_μB_per_formula_unit": 0.0, "dimensions_of_bonding": 3, "is_polar": false, "nearest_neighbours_Å": {"P–O": 1.5, "Cu–O": 1.93, "Zn–O": 2.01}, "neighbours": {"Cu": "5 O (4 at 1.93 to 2.01 and 1 at 2.53 Å) [1 more O at 2.94 Å]", "Zn": "6 O at 2.01 to 2.25 Å [ZnO₆ octahedron, uneven bonds, angles 76 to 112°]", "P1 and P2": "4 O at 1.50 to 1.59 Å", "O1, O3 and O5": "1 P at 1.54 Å, 1 Cu at 1.93 to 2.01 Å and 1 Zn at 2.06 to 2.25 Å", "O2": "1 P at 1.52 Å and 2 Zn at 2.01 and 2.18 Å", "O4": "1 P at 1.50 Å and 1 Cu at 1.94 Å (P–O–Cu 149°)", "O6": "2 P at 1.59 Å (145° apart)", "O7": "1 P at 1.50 Å, 1 Zn at 2.01 Å (P–O–Zn 152°) and 1 Cu at 2.53 Å"}, "shortest_distances_of_other_pairs_Å": {"Cu–Zn": 3.12, "Zn–Zn": 3.31, "Cu–Cu": 3.89}, "lowest_mixture_of_other_formulas": [{"formula": "Cu2P2O7", "space_group": "C2/c", "share_of_atoms": 0.5, "formation_energy_eV_per_atom": -1.811, "structure_is_from": "the Materials Project"}, {"formula": "Zn2P2O7", "space_group": "Pbcm", "share_of_atoms": 0.5, "formation_energy_eV_per_atom": -2.188, "structure_is_from": "the Materials Project"}], "energy_above_that_mixture_meV_per_atom": -2}, "notes_on_the_results": {"notes": ["DFT reaches this structure both by itself and after a learned potential has taken the relaxation's first steps. No distortion of lower symmetry was looked for, except any that an order of spins or orbitals brings, so the crystal may be unstable against one.", "The crystal's relaxation moved far from the starting structure.", "Through its 5 O, Cu shares edges with 2 Zn, and corners with 5 P. Through its 6 O, Zn shares edges with 2 Cu and 1 Zn, and corners with 6 P. Through its 4 O, P1 shares corners with 2 Cu, 4 Zn and 1 P (P–O–P 145°). Through its 4 O, P2 shares corners with 3 Cu, 2 Zn and 1 P (P–O–P 145°).", "The Zn₂P₂O₇ in the mixture lies 3 meV per atom below a measured form, which is in space group C2/c (COD 2310787).", "Another structure of this formula, one from the Materials Project in space group P-1 too but with its atoms arranged differently, lies 11 meV per atom above the crystal.", "Not all of this formula's structures in our list were calculated, and another may lie nearer to the crystal in energy than the one that is 11 meV per atom higher.", "Without a U, the gap in r²SCAN of a compound with moments on an open d shell can be several times too narrow."]}, "run_times": {"relaxation_and_ground_state": ["The learned potential PET-MAD, first guess at the structure, which DFT may not use (22 atoms): 11 s on 4 vCPUs (AMD EPYC).", "r²SCAN single point, 24 runs (spin-polarised): from 6 s (22 atoms, 48 k-points, light settings) to 50 s (44 atoms, 84 k-points) on 16 vCPUs (Intel Xeon), summing to 8.3 min.", "r²SCAN single point (22 atoms, 48 k-points, light settings): 17 s on 4 vCPUs (Intel Xeon).", "r²SCAN relaxation, 2 runs (22 atoms, spin-polarised): 19 s (48 k-points, 7 steps) and 32 s (24 k-points, 8 steps) on 16 vCPUs (Intel Xeon).", "r²SCAN single point with band energies, 3 runs (44 atoms, 84 k-points, spin-polarised): from 67 s (bands at 30 k-points) to 2.8 min (bands at 92 k-points) on 16 vCPUs (Intel Xeon), summing to 5.5 min.", "Together these used 3.9 vCPU-hours."]}}